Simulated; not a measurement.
{"material": "amorphous Hf₀.₉Sr₀.₁O₁.₉ on monolayer MoS₂", "family": "amorphous insulators on monolayer channels", "design": {"channel": "MoS2", "host": "Hf", "guest": "Sr", "share": 0.1, "nitrogen": 0}, "what": "one cell of amorphous Hf₀.₉Sr₀.₁O₁.₉", "formula": "Hf31Sr3O65", "method": "Quenched from the melt with the learned potential PET-MAD, which also gave the vibrations, and relaxed with its cell in r²SCAN (our DFT code). The gap with vibrations is from one snapshot, so its difference from the gap at rest is noisy. A gap is at Γ. It passes over one filled level for every 20 anions, and up to as many empty ones that are spread over fewer than ten atoms. The optical permittivity is from r²SCAN in VASP.", "check_against_measurements": {"summary": "This method failed its check, against 20 barriers for holes by photoemission on MoS₂ and WS₂ of one or more layers. A change of insulator was 1.31 eV off (root mean square), where 0.5 was allowed and predicting no change gives 1.28. The values were 1.0 eV off, and the worst, one each of TiO₂ and ZnO, 2.5 eV. Three changes of channel on silica were 0.95 eV off, against 0.57. Six conduction edges by internal photoemission were from 0.4 eV too low to 1.4 eV too high. These figures are from before hydrogen was tethered to the anions in the melt. The channel's gap, which the barrier for electrons subtracts, is unchecked, as are the density, the permittivity and the bonds.", "properties": {}}, "caveats": ["By our own rule, a cell is partly crystallised if its cations' strongest Bragg peak is over half a perfect crystal's. Glassy ones have 0.15 to 0.4 of it, and some lie between.", "The hybrid's gaps of these glasses can miss those of real films by about 2 eV either way. Silica's is 9.9 eV against a measured 8.9 (Afanas'ev and Stesmans, 2000)."], "quench_ps": 15.0, "partly_crystallised": false, "density_g_cm3": 8.788, "optical_permittivity_zz": 4.174, "gap_ev": {"r2scan": 4.55, "hse06": 5.664, "dielectric_dependent_pbe0": 6.322, "dielectric_dependent_pbe0_with_vibrations": 6.145}, "cations": {"Hf": {"anions_around": 6.452, "median_bond_angstrom": 2.107}, "Sr": {"anions_around": 7.333, "median_bond_angstrom": 2.658}}, "largest_force_left_ev_angstrom": 0.052, "structure_from_learned_potential": {"lattice_angstrom": [[10.895, 0.0, 0.0], [0.0, 10.895, 0.0], [0.0, 0.0, 10.895]], "sites_fractional": [["Hf", 0.9615, 0.7323, 0.5858], ["Hf", 0.6086, 0.7163, 0.0771], ["Hf", 0.5335, 0.1837, 0.2324], ["Hf", 0.322, 0.0171, 0.9939], ["Hf", 0.3147, 0.7273, 0.0981], ["O", 0.9657, 0.5418, 0.9857], ["O", 0.4608, 0.7278, 0.2172], ["Hf", 0.6073, 0.3981, 0.4816], ["O", 0.5779, 0.4823, 0.647], ["O", 0.3215, 0.836, 0.9399], ["O", 0.2015, 0.264, 0.3868], ["O", 0.4534, 0.6415, 0.9963], ["O", 0.2225, 0.0138, 0.4997], ["Hf", 0.5678, 0.9372, 0.4511], ["O", 0.3811, 0.869, 0.4063], ["O", 0.1989, 0.1942, 0.651], ["O", 0.1057, 0.4141, 0.2511], ["O", 0.5968, 0.0092, 0.2885], ["Sr", 0.7922, 0.3828, 0.0668], ["O", 0.2244, 0.6609, 0.7802], ["O", 0.9758, 0.0927, 0.8059], ["O", 0.0059, 0.8687, 0.7328], ["Hf", 0.8654, 0.9379, 0.8495], ["O", 0.782, 0.4855, 0.4278], ["Hf", 0.3271, 0.1961, 0.5097], ["O", 0.4626, 0.1119, 0.0726], ["Hf", 0.7224, 0.6366, 0.3285], ["Hf", 0.3148, 0.8693, 0.591], ["O", 0.153, 0.6765, 0.0063], ["O", 0.6836, 0.1638, 0.1196], ["O", 0.6528, 0.2536, 0.3642], ["O", 0.0847, 0.3309, 0.8716], ["O", 0.8183, 0.0211, 0.0021], ["O", 0.7956, 0.4356, 0.8196], ["O", 0.2878, 0.5581, 0.4157], ["Hf", 0.9926, 0.7002, 0.1095], ["Hf", 0.9768, 0.8826, 0.3348], ["O", 0.6067, 0.7554, 0.4487], ["O", 0.4675, 0.0828, 0.5367], ["O", 0.3828, 0.688, 0.5819], ["Hf", 0.2887, 0.2924, 0.7846], ["O", 0.9211, 0.2906, 0.3567], ["O", 0.9515, 0.1548, 0.5634], ["O", 0.2509, 0.1636, 0.9045], ["Hf", 0.5619, 0.0657, 0.7005], ["Hf", 0.853, 0.6134, 0.8469], ["Hf", 0.0706, 0.1579, 0.9602], ["O", 0.9691, 0.2321, 0.0941], ["Hf", 0.2595, 0.9981, 0.3006], ["O", 0.4647, 0.0329, 0.8558], ["O", 0.0413, 0.5455, 0.5108], ["Hf", 0.9619, 0.4747, 0.3617], ["O", 0.5568, 0.5426, 0.3752], ["O", 0.8793, 0.7298, 0.4173], ["O", 0.198, 0.1382, 0.1369], ["O", 0.3106, 0.9081, 0.1546], ["O", 0.6133, 0.9042, 0.0475], ["Hf", 0.436, 0.6787, 0.3934], ["Hf", 0.7998, 0.1631, 0.4616], ["O", 0.4209, 0.347, 0.4518], ["O", 0.3805, 0.125, 0.3277], ["O", 0.5736, 0.3903, 0.9417], ["O", 0.7218, 0.289, 0.5949], ["O", 0.9093, 0.8598, 0.162], ["O", 0.8395, 0.0255, 0.3299], ["Hf", 0.0707, 0.0328, 0.6344], ["Hf", 0.6362, 0.3575, 0.7694], ["Hf", 0.7519, 0.9665, 0.1744], ["O", 0.8115, 0.711, 0.6915], ["O", 0.9801, 0.913, 0.5186], ["O", 0.3043, 0.4297, 0.9226], ["O", 0.6935, 0.9503, 0.7967], ["O", 0.1543, 0.759, 0.5617], ["O", 0.8979, 0.582, 0.2251], ["O", 0.1062, 0.7677, 0.2458], ["O", 0.2253, 0.9419, 0.7328], ["O", 0.6628, 0.559, 0.1592], ["O", 0.697, 0.6758, 0.921], ["Hf", 0.2934, 0.4129, 0.3038], ["Hf", 0.132, 0.5193, 0.8784], ["Hf", 0.0674, 0.2198, 0.2501], ["Sr", 0.5803, 0.7065, 0.7198], ["O", 0.0102, 0.5809, 0.7441], ["O", 0.0786, 0.0364, 0.3108], ["O", 0.3083, 0.5423, 0.1631], ["O", 0.1221, 0.9713, 0.9682], ["O", 0.9403, 0.7766, 0.933], ["O", 0.666, 0.1804, 0.8187], ["Hf", 0.1484, 0.8199, 0.8589], ["Hf", 0.2185, 0.5898, 0.5961], ["O", 0.7075, 0.7882, 0.2234], ["Hf", 0.6181, 0.0695, 0.9645], ["O", 0.6953, 0.0309, 0.5486], ["Hf", 0.4376, 0.4605, 0.0418], ["Sr", 0.9656, 0.3453, 0.6788], ["O", 0.209, 0.4363, 0.6962], ["O", 0.4953, 0.892, 0.6412], ["O", 0.4367, 0.345, 0.1922], ["O", 0.4519, 0.2522, 0.7071]]}, "structure_after_r2scan": {"lattice_angstrom": [[10.836, -0.005, 0.323], [-0.005, 10.708, -0.034], [0.323, -0.034, 11.142]], "sites_fractional": [["Hf", 0.9662, 0.7305, 0.5847], ["Hf", 0.6039, 0.7169, 0.0779], ["Hf", 0.5502, 0.1929, 0.2288], ["Hf", 0.3129, 0.0287, 0.0155], ["Hf", 0.2896, 0.7291, 0.1154], ["O", 0.9543, 0.5411, 0.9746], ["O", 0.4527, 0.7292, 0.2112], ["Hf", 0.6096, 0.4037, 0.4834], ["O", 0.5676, 0.4777, 0.6499], ["O", 0.3114, 0.8433, 0.9579], ["O", 0.2215, 0.2421, 0.3861], ["O", 0.4441, 0.6402, 0.9997], ["O", 0.2216, 0.0181, 0.5018], ["Hf", 0.5593, 0.9582, 0.4241], ["O", 0.3829, 0.8707, 0.4075], ["O", 0.1849, 0.1985, 0.654], ["O", 0.1152, 0.4083, 0.2692], ["O", 0.6193, 0.0121, 0.2657], ["Sr", 0.8016, 0.3918, 0.0724], ["O", 0.2404, 0.6693, 0.7764], ["O", 0.968, 0.0908, 0.79], ["O", 0.0117, 0.8669, 0.7304], ["Hf", 0.8612, 0.9284, 0.8391], ["O", 0.7802, 0.4926, 0.4255], ["Hf", 0.3352, 0.194, 0.5268], ["O", 0.4672, 0.1046, 0.0888], ["Hf", 0.7256, 0.6395, 0.3186], ["Hf", 0.3267, 0.8747, 0.5959], ["O", 0.1475, 0.6707, 0.9967], ["O", 0.6913, 0.1815, 0.1016], ["O", 0.661, 0.2573, 0.3621], ["O", 0.0709, 0.3291, 0.8645], ["O", 0.8466, 0.0353, 0.988], ["O", 0.8005, 0.4355, 0.8034], ["O", 0.2905, 0.5582, 0.415], ["Hf", 0.9845, 0.6962, 0.0992], ["Hf", 0.9796, 0.8818, 0.3323], ["O", 0.6104, 0.7766, 0.413], ["O", 0.4384, 0.0416, 0.565], ["O", 0.3871, 0.6865, 0.573], ["Hf", 0.2736, 0.2853, 0.7899], ["O", 0.9259, 0.2956, 0.3665], ["O", 0.9482, 0.148, 0.5577], ["O", 0.2314, 0.169, 0.9236], ["Hf", 0.5519, 0.0421, 0.7093], ["Hf", 0.845, 0.6172, 0.8398], ["Hf", 0.0395, 0.1494, 0.9467], ["O", 0.9824, 0.2267, 0.1054], ["Hf", 0.2716, 0.0244, 0.3109], ["O", 0.4554, 0.0436, 0.8748], ["O", 0.0432, 0.5422, 0.5155], ["Hf", 0.9639, 0.4871, 0.3651], ["O", 0.5615, 0.5475, 0.3774], ["O", 0.8976, 0.7132, 0.4076], ["O", 0.2316, 0.1448, 0.1677], ["O", 0.2981, 0.9116, 0.1724], ["O", 0.638, 0.9072, 0.0403], ["Hf", 0.4381, 0.6849, 0.3886], ["Hf", 0.8018, 0.164, 0.4612], ["O", 0.4254, 0.3467, 0.4551], ["O", 0.4283, 0.1116, 0.3577], ["O", 0.5606, 0.3986, 0.9264], ["O", 0.7257, 0.2941, 0.5876], ["O", 0.938, 0.8739, 0.1566], ["O", 0.8438, 0.0194, 0.3263], ["Hf", 0.0685, 0.0287, 0.6267], ["Hf", 0.6425, 0.358, 0.7632], ["Hf", 0.776, 0.9682, 0.1565], ["O", 0.8169, 0.7271, 0.6985], ["O", 0.9749, 0.9074, 0.5148], ["O", 0.2927, 0.43, 0.9201], ["O", 0.6889, 0.9544, 0.8033], ["O", 0.159, 0.7631, 0.5641], ["O", 0.8997, 0.5681, 0.2156], ["O", 0.1134, 0.7416, 0.2232], ["O", 0.2266, 0.9493, 0.7342], ["O", 0.6611, 0.5612, 0.1587], ["O", 0.683, 0.6645, 0.9185], ["Hf", 0.3016, 0.4071, 0.3104], ["Hf", 0.1269, 0.5213, 0.8705], ["Hf", 0.0729, 0.2198, 0.2564], ["Sr", 0.4994, 0.67, 0.774], ["O", 0.0186, 0.5942, 0.7407], ["O", 0.0848, 0.0343, 0.3177], ["O", 0.3015, 0.5365, 0.1689], ["O", 0.1119, 0.976, 0.9719], ["O", 0.9254, 0.7767, 0.9334], ["O", 0.6512, 0.1803, 0.8103], ["Hf", 0.1554, 0.8276, 0.8584], ["Hf", 0.2211, 0.5919, 0.5941], ["O", 0.7354, 0.782, 0.196], ["Hf", 0.6149, 0.0757, 0.9636], ["O", 0.6739, 0.0391, 0.5395], ["Hf", 0.4217, 0.4587, 0.037], ["Sr", 0.9771, 0.3435, 0.6655], ["O", 0.2136, 0.4394, 0.6993], ["O", 0.485, 0.8683, 0.6863], ["O", 0.4443, 0.3463, 0.1905], ["O", 0.43, 0.2395, 0.6939]]}, "run_times": ["r²SCAN and HSE06 on the channel in our DFT code, 2 runs (3 to 12 atoms): 8 to 30 s each on 16 vCPUs (AMD EPYC, Intel Xeon).", "melt, quench and vibrations of the glass with PET-MAD, 6 runs (99 atoms): 795 to 2,281 s each on 4 vCPUs (AMD EPYC, Intel Xeon).", "r²SCAN relaxation of the glass in our DFT code, 6 runs (99 atoms): 167 to 501 s each on 16 vCPUs (AMD EPYC, Intel Xeon).", "levels of the glass in our DFT code, once with HSE06 and twice with dielectric-dependent PBE0, 6 runs (99 atoms): 521 to 1,054 s each on 16 vCPUs (AMD EPYC).", "melt and quench of the film with PET-MAD, 16 runs (122 atoms): 1,901 to 2,333 s each on 4 vCPUs (AMD EPYC).", "relaxation of the sheet on the film with PET-MAD and D3, 16 runs (158 atoms): 383 to 559 s each on 4 vCPUs (AMD EPYC).", "r²SCAN+rVV10 relaxation of the stack in our DFT code, 15 runs (158 atoms): 84 to 326 s each on 16 vCPUs (AMD EPYC, Intel Xeon).", "r²SCAN+rVV10 relaxation of the stack in our DFT code, with no result as it stopped with an error, 2 runs: 316 to 386 s each on 16 vCPUs (AMD EPYC, Intel Xeon)."]}